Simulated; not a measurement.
{"formula": "Ag3Br5", "space_group": "P-1", "property": "effective masses", "method": {"name": "r²SCAN+rVV10 without spin–orbit coupling or phonons, as the bare bands' conductivity masses, averaged over each edge's carriers at 300 K", "program": "The DFT code and BoltzTraP2 26.3.1"}, "notes": ["A carrier's mass is the harmonic mean over directions.", "The distance to the next band is the least at one k-point, among the states within 0.1 eV of the edge.", "Coordinates of k are in the reciprocal axes of the conventional cell."], "caution": "Some of these results are doubtful; see the notes after them.", "values": {"electron_mass_mₑ": 0.34, "electron_masses_by_direction_mₑ": {"at 12° from c": 0.12, "at 12° from the normal to the bc plane": 2.1, "normal to the ac plane": 18}, "electron_density_of_states_mass_mₑ": 1.3, "effective_density_of_conduction_states_at_300_K_per_cm3": 3.8e+19, "conduction_bottom_at": "zone-boundary point k = (0.5, 0.5, 0.5)", "distance_to_the_next_conduction_band_eV": 2.58, "hole_mass_mₑ": 1.3, "hole_masses_by_direction_mₑ": {"at 17° from [11−1]": 0.64, "at 14° from b": 2.2, "at 26° from a": 3.0}, "hole_density_of_states_mass_mₑ": 1.6, "effective_density_of_valence_states_at_300_K_per_cm3": 5.2e+19, "valence_top_at": "zone-boundary point k = (0.5, 0, 0)", "distance_to_the_next_valence_band_eV": 0.37}, "structure": {"cell": {"a": 4.149, "b": 6.978, "c": 8.7, "alpha": 62.1, "beta": 74.11, "gamma": 86.17}, "sites": [["Ag", "1a", 0, 0, 0], ["Ag", "1e", 0.5, 0.5, 0], ["Ag", "1f", 0.5, 0, 0.5], ["Br", "1g", 0, 0.5, 0.5], ["Br", "2i", 0.1313, 0.4635, 0.7854], ["Br", "2i", 0.3974, 0.058, 0.2091]], "relaxed_in": "r²SCAN+rVV10", "starting_structure": "a calculated one from the Alexandria database"}, "ground_state": {"method": "r²SCAN+rVV10", "program": "dft", "energy_above_hull_meV_per_atom": 63, "magnetic_order": "none"}, "notes_on_the_results": {"notes": ["The gap of these bands, 0.75 eV, is well under HSE06's with spin–orbit coupling, 1.52, so a light band's mass is probably too light.", "The remaining notes are on the crystal's structure and ground state.", "The crystal's relaxation moved far from the starting structure.", "At its size, the gap in r²SCAN+rVV10 is typically 20 to 40% too narrow, by our tests, and can be under half the real one."], "on_the_method": {"known_error": "These bands' gap is far from HSE06's, which our tests don't cover, and a light band's mass can then be off by a factor of two or more."}}, "run_times": {"this_property": ["r²SCAN+rVV10 single point with band energies, 5 runs (8 atoms, 112 k-points): from 10 s (bands at 136 k-points) to 22 s (bands at 320 k-points) on 16 vCPUs, summing to 73 s.", "BoltzTraP2, band interpolation and Boltzmann transport (8 atoms, 4 bands, 657 irreducible k-points): 9 s on 4 vCPUs (AMD EPYC).", "Together these used 20 vCPU-minutes."]}}